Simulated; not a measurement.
{"formula": "KGd2CuSe4", "space_group": "Cmcm", "property": "orbital make-up of the electronic states", "method": {"name": "r²SCAN+rVV10, with Löwdin's projections of the states", "program": "our DFT code", "known_error": "In our tests on 61 crystals, our DFT code and VASP agreed within 0.05 eV on a centre and 1 point on a share nine times in ten, but another choice of orbitals often changes a share by 10 to 60% of itself, and typically moves a centre by 0.1 eV, or by 0.3 for an early metal's d and 0.7 for a metal's p."}, "notes": ["Our DFT code projects the states on free atoms' orbitals, made orthogonal by Löwdin's method, and our own script averages over energy, so counts and shares are approximate.", "A shell's centre is the mean energy of the middle 80% of its filled states, over all its element's atoms, and its marks are the means around their 10% and 90% points. Its count includes its share of the bonds, so a formally empty shell has one too.", "r²SCAN puts Gd's filled 4f states about 3 eV too high, and its empty ones too low.", "Energies are from the valence-band top, and states are counted down to −12 eV, or −17 for K 3p, Gd 5d and Se 4p. A shell may have gaps between its marks, so its centre is a mean and needn't be a level. Weight in a distant band can pull a mark far out, and the centre too.", "The shares of the highest filled and the lowest empty state are means over any states that are degenerate with them. Those within 0.3 eV can differ, since a flatter band nearby can outweigh that state.", "The rest of the states lies in shells that aren't named, such as most elements' outer s, or in no orbital, as between the atoms. Most metals' empty p shells aren't projected on, so their neighbours' counts and shares take in part of that weight.", "The d shell of Gd is wide enough to take in part of the neighbours' states, so its weight in the filled states can be too high.", "These states are calculated without spin–orbit coupling, which would split Gd 4f and Se 4p.", "The remaining notes are on the crystal's structure and ground state.", "r²SCAN+rVV10 can choose the wrong magnetic order, or give one to a crystal that really has none."], "caution": "The crystal's structure or ground state is in some doubt; see the notes after the results.", "structure": {"cell": {"a": 4.115, "b": 13.994, "c": 14.285}, "sites": [["K", "4c", 0, 0.1108, 0.25], ["Gd", "8f", 0, 0.3652, 0.0639], ["Cu", "4c", 0, 0.8402, 0.25], ["Se", "4a", 0, 0, 0], ["Se", "4c", 0, 0.4357, 0.25], ["Se", "8f", 0, 0.2664, 0.6143]], "relaxed_in": "r²SCAN+rVV10", "starting_structure": "a calculated one from the Materials Project"}, "values": {"filled_shells": {"K 3p": {"electrons_per_atom": 6.0, "centre_eV": -13.69, "lower_mark_eV": -13.9, "upper_mark_eV": -13.2}, "Gd 5d": {"electrons_per_atom": 1.9, "centre_eV": null, "lower_mark_eV": null, "upper_mark_eV": -1.3}, "Gd 4f": {"electrons_per_atom": 7.1, "centre_eV": -5.12, "lower_mark_eV": -5.2, "upper_mark_eV": -5.1}, "Cu 3d": {"electrons_per_atom": 9.7, "centre_eV": -1.84, "lower_mark_eV": -3.3, "upper_mark_eV": -0.7}, "Se 4p": {"electrons_per_atom": 4.8, "centre_eV": -2.65, "lower_mark_eV": -4.2, "upper_mark_eV": -0.9}}, "shares_within_0.3_eV_of_the_valence_band_top_percent": {"Se 4p": 52, "Cu 3d": 39, "Gd 5d": 4, "Gd 4f": 3, "the rest": 3}, "shares_within_0.3_eV_of_the_conduction_band_bottom_percent": {"Gd 5d": 73, "Gd 4f": 10, "Se 4p": 9, "Cu 3d": 1, "the rest": 7}, "shares_of_the_highest_filled_state_percent": {"Se 4p": 54, "Cu 3d": 38, "Gd 4f": 4, "Gd 5d": 3, "the rest": 2}, "shares_of_the_lowest_empty_state_percent": {"Gd 5d": 77, "Se 4p": 9, "Gd 4f": 3, "Cu 3d": 3, "the rest": 7}}, "ground_state": {"method": "r²SCAN+rVV10", "program": "our DFT code", "energy_above_hull_meV_per_atom": 0, "magnetic_order": "antiferromagnetic"}, "notes_on_the_results": {"notes": ["Part of Gd 5d lies far down, among the s bands, which pull its lower mark down to −11.5 eV, and can pull its centre too, which comes out at −3.61 eV, so neither is given as a value.", "The highest energy at which K 3p holds most of the states is −13.54 eV, and the next band begins 0.10 eV above that.", "The remaining notes are on the crystal's structure and ground state.", "At its size, the gap in r²SCAN+rVV10 is typically 20 to 40% too narrow, by our tests, and can be under half the real one."]}, "run_times": {"this_property": ["Our DFT code, r²SCAN+rVV10 single point with density of states (16 atoms, 147 k-points, 784-point k-mesh for the density of states, spin-polarised): 6.3 min on 16 vCPUs (AMD EPYC)."]}}